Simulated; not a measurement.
{"formula": "MnIn2Zr2S6", "space_group": "C2/m", "property": "surface energy and band edges", "of": {"face": "(1 0 -1)", "termination": "3 S, with MnIn2Zr2 at 0.21 Å beneath it as cut"}, "method": {"name": "r²SCAN on a slab, with HSE06 for the band edges that are marked so", "program": "dft", "known_error": "Magnets with a gap are untested, and on ten faces of other crystals ionisation energies were on average 0.8 eV too low in r²SCAN and 0.4 eV off in HSE06, and up to 1.7 and 1.1 too low."}, "notes": ["The slab was started in the crystal's magnetic order, and no other was tried at the face.", "The moments are sizes, for each element's outermost atoms, however deep those lie. Each is within a sphere whose radius is about 0.4 of its atom's shortest bond, so a change in that bond at the face changes the value by that alone.", "The cut breaks 4.2 In–S (3.10 Å), 4.2 Zr–S (2.57 Å) and 2.1 Mn–S (2.57 Å) bonds per nm², besides 2.1 In–In (3.73 Å) contacts, for the two new faces together.", "The slab's atoms weren't shaken in DFT, so any distortion that orders the orbitals at the face may have been missed. In our tests with a U on six faces whose ions have a choice of orbitals, shaking lowered two surface energies, by 12 and 23%.", "The slab is bare and stoichiometric. A learned potential (PET-OMat) chose its cut and starting positions, from which r²SCAN relaxed it, with its middle held. A reconstruction may have been missed.", "The remaining notes are on the crystal's structure and ground state.", "r²SCAN can choose the wrong magnetic order, or give one to a crystal that really has none."], "caution": "Some of these results are doubtful; see the notes after them.", "values": {"surface_energy_J_per_m2": 0.37, "ionisation_energy_eV": 4.53, "electron_affinity_eV": 3.9, "ionisation_energy_hse06_eV": 4.68, "electron_affinity_hse06_eV": 3.65, "gap_at_face_eV": 0.63, "tensile_surface_stress_averaged_over_directions_N_per_m": 0.5, "outer_atoms_move_out_from_slab_middle_A": {"S": {"least": -0.09, "greatest": 0.17}}, "moment_within_spheres_of_topmost_atoms_μB": {"Mn": 4.27}, "their_moment_within_spheres_in_the_crystal_μB": {"Mn": 4.32}}, "structure": {"cell": {"a": 6.409, "b": 11.139, "c": 7.728, "beta": 105.7}, "sites": [["Mn", "2a", 0, 0, 0], ["In", "4h", 0, 0.1645, 0.5], ["Zr", "4g", 0, 0.3334, 0], ["S", "4i", 0.2704, 0, 0.8084], ["S", "8j", 0.2338, 0.1708, 0.1968]], "relaxed_in": "r²SCAN", "starting_structure": "a calculated one from the Alexandria database", "slab": {"atoms": 132, "thickness_A": 16.6, "surface_cell": {"a": 11.14, "b": 17.21, "gamma": 90.0}}}, "ground_state": {"method": "r²SCAN", "program": "dft", "energy_above_hull_meV_per_atom": 40, "magnetic_order": "antiferromagnetic"}, "notes_on_the_results": {"notes": ["The surface stress isn't converged with thickness: a thinner slab gives 0.2 N/m.", "The remaining notes are on the crystal's structure and ground state.", "Without a U, the gap in r²SCAN of a compound with moments on an open d shell can be several times too narrow."]}, "run_times": {"this_property": ["The learned potential PET-OMat, first guess at the structure, which DFT may not use (22 atoms): 11 s on 4 vCPUs (AMD EPYC).", "The learned potential PET-OMat, screening and relaxations of candidate slabs, 3 runs: from 87 s (at most 96 atoms, 1 face) to 5.5 min (at most 96 atoms, 14 faces) on 16 vCPUs (AMD EPYC), summing to 11 min.", "r²SCAN relaxation in a fixed cell, 4 runs (spin-polarised, cell with vacuum): from 1.8 min (88 atoms, 4 k-points, 7 steps) to 3.4 min (132 atoms, 4 k-points, 8 steps) on 16 vCPUs, summing to 9.0 min.", "r²SCAN single point, 8 runs (spin-polarised): from 10 s (22 atoms, 75 k-points) to 2.4 min (132 atoms, 6 k-points, cell with vacuum) on 16 vCPUs, summing to 7.2 min.", "r²SCAN single point with band energies, 4 runs (spin-polarised): from 11 s (22 atoms, 20 k-points, bands at 1 k-point) to 5.5 min (132 atoms, 6 k-points, bands at 12 k-points, cell with vacuum) on 16 vCPUs (AMD EPYC), summing to 7.9 min.", "HSE06 single point with band energies, 2 runs (22 atoms, 20 k-points, bands at 1 k-point, spin-polarised): 23 to 39 s each on 32 vCPUs (AMD EPYC).", "PBEsol+U single point, 2 runs (22 atoms, 9 k-points, spin-polarised): 9 to 12 s each on 4 vCPUs (AMD EPYC).", "PBEsol+U search for the lowest filling of the orbitals (22 atoms, 9 k-points, spin-polarised, light settings): 13 s on 4 vCPUs (AMD EPYC).", "HSE06 single point, 2 runs (spin-polarised, cell with vacuum): 66 s (22 atoms, 9 k-points) and 5.5 min (88 atoms, 2 k-points) on 16 vCPUs (AMD EPYC).", "Together these used 12 vCPU-hours.", "These runs were for 2 cuts of its faces together."]}}